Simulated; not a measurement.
{"material": "Lu on GaSb(110)", "family": "semiconductors under one contact", "design": {"semiconductor": "GaSb", "face": "(110)", "contact": "Lu"}, "name": "Lu on GaSb(110)", "semiconductor": "GaSb", "semiconductor_face": "(110)", "contact": "Lu", "contact_structure": "hcp", "contact_space_group": "P6_3/mmc", "spin": "none, so any magnetic order is left out", "terminating_element": null, "segregated_element": null, "method": "Periodic cells of alternating semiconductor and contact, each with two interfaces and its own orientation of the contact, which takes the strain. The learned potential PET-MAD chose each cell's endings and arrangement. Our DFT code then relaxed all but the semiconductor's middle in r²SCAN (PAW, 480 eV). A barrier joins r²SCAN's Fermi level to the bulk's HSE06 band edges through the electrostatic potential in that middle, with spin–orbit coupling in the valence edge. It and the interface energy are means of the cell's two interfaces. The interface energy is against the bulk semiconductor and the strained contact, whose strain energy is the learned potential's, at the chemical potentials given, which are in the middle of any range that is left free, and against the pure element for any added atoms. That with no reservoir has each cell at the potentials that favour it least, of those that the two crystals allow. A relaxation has settled once its forces are under 0.12 eV/Å and the next step promises under 0.03 eV, or once they are under 0.35 eV/Å and two steps have gained under 0.03 eV.", "check_against_measurements": {"summary": "The calculated electron barriers were compared with 84 published values, for cleanly laid metals and a few silicides on 16 semiconductors, and their difference between two semiconductors under one contact was 0.42 eV off (root mean square), or 0.38 eV without two partly finished cases. Diamond, SiC, GaN and ZnO were then set aside, as their barriers had been 0.6 to 1.2 eV off in separate checks of changing the contact, and on the other eleven it was 0.30 eV off, against 0.58 eV for predicting none, with barriers that were 0.16 eV too low on average, and nearly 0.4 eV on ZnS, ZnTe and CdTe. The difference between two contacts on one III–V crystal was worse than predicting none, and so was that between two nitrides or other such compounds on Si or Ge. On Ge, counting a later comparison, six of the seven contacts that were calculated under 0.35 eV measure 0.49 to 0.60. The ordered alloys, InAs, GaSb, AlSb, AlP, BP, BAs, BeTe, CdSe, the polar faces of CdS, compound contacts on any of these but Si and Ge, hole barriers, interface energies and the effect of changing the face are unchecked.", "properties": {"electron barrier": {"bar": "missed, with an error in a change of 0.42 eV, against a bar of 0.40 and 1.50 for predicting no change, once two partly finished cases are counted", "least_change_taken_as_resolved": "0.45 eV"}}, "failed": {"a barrier's change between two contacts on one III–V crystal": "an error in a change of 0.22 eV, against a bar of 0.40 and 0.17 for predicting no change", "a barrier's change between two nitrides or other such compounds on Si or Ge": "an error in a change of 0.36 eV, against a bar of 0.40 and 0.26 for predicting no change"}}, "known_limit": "Where our DFT code holds a lanthanide's 4f shell in the core, it uses pslibrary's PAW files with an added f projector. That projector was set by agreement with VASP, so a repeat in VASP isn't wholly independent.", "notes": ["the 4f electrons of Lu are held in the core, as for a trivalent atom", "every interface is clean and at 0 K; the search lets the outer 3 to 4 Å of each crystal mix, which for a reactive metal can take up most or all of the contact, as that may be only 11 Å thick", "the search is short and can miss the lowest arrangement, and the barriers have no image lowering or band bending", "the k-mesh is shifted to leave out the zone's centre, so states at a band's very edge aren't sampled; a negative barrier means that the Fermi level lies in the band, and its size is rough", "VASP supplied the band edges' small steps from the k-mesh to the true extrema, and the spin–orbit shift"], "caution": "Some of these results are doubtful; see the notes after them.", "electron_barrier_eV": 0.11, "hole_barrier_eV": 0.42, "hse06_band_gap_eV": 0.54, "interface_energy_J_per_m2": -2.07, "interface_energy_with_no_reservoir_J_per_m2": -2.06, "values_are": "means over the cells", "cells_without_a_result": 0, "barrier_standard_error_eV": 0.1, "barrier_standard_error_is": "from the difference between a cell's two interfaces", "chemical_potentials_against_the_elements_eV": {"Ga": -0.23, "Sb": -0.23, "Lu": 0.0}, "cells": [{"contact_face": "(10-10)", "contact_strains_percent": [6.7, -2.9], "area_angstrom2": 79.8, "formula": "Ga42Lu44Sb42", "electron_barrier_eV": 0.11, "hole_barrier_eV": 0.43, "interface_energy_J_per_m2": -2.4, "rough_electron_barriers_at_the_semiconductors_upper_and_lower_faces_from_the_field_in_its_middle_eV": [0.37, -0.14], "depth_of_the_deepest_atom_whose_bonding_differs_from_the_bulks_angstrom": 4.5, "k_mesh": [4, 4, 1], "largest_force_eV_per_angstrom": 0.137, "relaxation_settled": false, "thickest_mixed_layer_angstrom": 6.8, "contact_atoms": 44, "contact_atoms_over_3.6_angstrom_from_the_semiconductors": 8, "structure_from_the_learned_potential": {"lattice_angstrom": [[4.336, 6.132, 0.0], [-8.672, 6.132, 0.0], [-5.31, -0.091, 43.51]], "species": ["Lu", "Lu", "Lu", "Lu", "Ga", "Sb", "Ga", "Lu", "Ga", "Sb", "Lu", "Sb", "Lu", "Ga", "Lu", "Lu", "Lu", "Ga", "Sb", "Lu", "Ga", "Ga", "Sb", "Lu", "Sb", "Lu", "Lu", "Sb", "Ga", "Sb", "Sb", "Ga", "Sb", "Sb", "Ga", "Ga", "Ga", "Sb", "Sb", "Sb", "Sb", "Ga", "Ga", "Ga", "Sb", "Sb", "Sb", "Ga", "Ga", "Ga", "Sb", "Sb", "Sb", "Ga", "Ga", "Ga", "Sb", "Sb", "Sb", "Ga", "Ga", "Ga", "Sb", "Sb", "Sb", "Ga", "Ga", "Ga", "Sb", "Sb", "Sb", "Ga", "Ga", "Ga", "Sb", "Ga", "Ga", "Sb", "Sb", "Ga", "Ga", "Ga", "Ga", "Sb", "Sb", "Sb", "Sb", "Lu", "Sb", "Ga", "Lu", "Ga", "Lu", "Sb", "Sb", "Lu", "Lu", "Lu", "Lu", "Lu", "Lu", "Sb", "Lu", "Ga", "Ga", "Sb", "Ga", "Ga", "Lu", "Lu", "Lu", "Lu", "Lu", "Lu", "Lu", "Lu", "Lu", "Lu", "Lu", "Lu", "Lu", "Lu", "Lu", "Lu", "Lu", "Lu", "Lu", "Lu"], "cartesian_positions_angstrom": [[-0.772, 7.104, -18.747], [-5.288, 10.038, -18.365], [-2.998, 3.624, -18.324], [-7.324, 7.021, -18.185], [-0.889, 2.141, -16.708], [-5.062, 4.888, -16.615], [-4.525, 11.724, -16.25], [-2.488, 8.732, -16.241], [1.102, 3.59, -16.057], [-5.394, 8.053, -16.099], [1.372, 6.384, -16.194], [-1.652, 5.724, -16.192], [-2.937, 3.266, -14.791], [-6.943, 5.07, -14.553], [0.357, 1.511, -14.111], [-5.378, 10.187, -13.989], [-4.162, 6.592, -13.89], [-1.238, 8.818, -13.701], [1.94, 6.62, -13.209], [-0.73, 5.413, -13.176], [-3.605, 4.315, -12.28], [-1.526, 2.857, -12.14], [-6.209, 7.922, -11.972], [-6.388, 4.897, -11.807], [-2.294, 7.582, -11.602], [0.657, 7.742, -10.587], [-0.013, 1.707, -10.109], [-0.049, 4.756, -9.956], [2.275, 3.394, -9.802], [-4.261, 10.924, -9.777], [-4.244, 4.445, -9.639], [-2.206, 9.204, -9.442], [-2.145, 1.666, -7.771], [-6.497, 7.76, -7.658], [0.118, 6.078, -7.628], [-4.373, 6.141, -7.577], [-0.036, 0.06, -7.475], [-2.14, 7.554, -7.461], [-4.336, 4.599, -5.42], [-4.336, 10.731, -5.42], [0.0, 4.599, -5.42], [-2.168, 9.198, -5.42], [-6.504, 9.198, -5.42], [-2.168, 3.066, -5.42], [-2.168, 7.665, -3.252], [-6.504, 7.665, -3.252], [-2.168, 1.533, -3.252], [-4.336, 6.132, -3.252], [-4.336, 12.264, -3.252], [0.0, 6.132, -3.252], [-4.336, 4.599, -1.084], [-4.336, 10.731, -1.084], [0.0, 4.599, -1.084], [-2.168, 9.198, -1.084], [-6.504, 9.198, -1.084], [-2.168, 3.066, -1.084], [-2.168, 7.665, 1.084], [-6.504, 7.665, 1.084], [-2.168, 1.533, 1.084], [-4.336, 6.132, 1.084], [4.336, 6.132, 1.084], [0.0, 6.132, 1.084], [-4.336, 4.599, 3.252], [-4.336, 10.731, 3.252], [0.0, 4.599, 3.252], [-2.168, 9.198, 3.252], [-6.504, 9.198, 3.252], [-2.168, 3.066, 3.252], [-2.168, 7.665, 5.42], [-6.504, 7.665, 5.42], [-2.168, 1.533, 5.42], [-4.336, 6.132, 5.42], [4.336, 6.132, 5.42], [0.0, 6.132, 5.42], [-0.003, 4.58, 7.54], [-2.171, 9.232, 7.554], [-2.182, 3.089, 7.576], [-4.338, 10.732, 7.583], [-4.347, 4.625, 7.62], [-6.51, 9.171, 7.639], [-0.04, 6.241, 9.583], [-4.397, 6.272, 9.717], [-8.42, 6.054, 9.788], [-2.164, 1.638, 9.847], [-2.185, 7.858, 9.842], [-6.495, 7.868, 9.976], [-0.082, 4.239, 11.493], [2.497, 5.642, 11.772], [-4.623, 4.756, 12.021], [-3.177, 11.448, 12.18], [-2.13, 6.348, 12.289], [0.503, 1.65, 12.565], [-2.289, 2.887, 12.798], [-4.721, 9.597, 13.502], [0.19, 7.104, 13.911], [-5.622, 6.829, 14.144], [-1.794, 9.552, 14.406], [1.101, 3.888, 14.404], [4.021, 6.378, 14.813], [-1.633, 5.908, 16.127], [-4.593, 9.108, 16.551], [-0.759, 3.022, 16.447], [-3.55, 2.619, 16.442], [-4.49, 5.77, 16.646], [-7.039, 7.771, 16.571], [1.668, 5.759, 16.693], [-7.04, 5.173, 16.818], [-1.914, 8.503, 17.171], [-0.583, 0.672, 18.488], [1.381, 3.72, 18.768], [-2.972, 6.808, 19.134], [-5.018, 4.064, 18.984], [0.307, 6.987, 19.287], [-3.847, 9.974, 19.526], [-1.882, 3.681, 19.414], [-6.118, 6.949, 19.311], [2.529, 5.447, 21.504], [-1.702, 8.51, 21.702], [0.315, 2.151, 21.557], [-4.092, 5.31, 21.793], [-0.732, 5.355, 22.107], [-5.004, 8.51, 22.132], [-2.906, 2.238, 22.396], [-7.324, 5.283, 22.308], [1.366, 3.886, 24.235], [-2.764, 6.851, 24.28], [-0.678, 0.691, 24.609], [-5.122, 3.898, 24.615]]}, "structure_relaxed_in_r2scan": {"lattice_angstrom": [[4.336, 6.132, 0.0], [-8.672, 6.132, 0.0], [-5.546, 0.03, 43.841]], "species": ["Lu", "Lu", "Lu", "Lu", "Ga", "Sb", "Ga", "Lu", "Ga", "Sb", "Lu", "Sb", "Lu", "Ga", "Lu", "Lu", "Lu", "Ga", "Sb", "Lu", "Ga", "Ga", "Sb", "Lu", "Sb", "Lu", "Lu", "Sb", "Ga", "Sb", "Sb", "Ga", "Sb", "Sb", "Ga", "Ga", "Ga", "Sb", "Sb", "Sb", "Sb", "Ga", "Ga", "Ga", "Sb", "Sb", "Sb", "Ga", "Ga", "Ga", "Sb", "Sb", "Sb", "Ga", "Ga", "Ga", "Sb", "Sb", "Sb", "Ga", "Ga", "Ga", "Sb", "Sb", "Sb", "Ga", "Ga", "Ga", "Sb", "Sb", "Sb", "Ga", "Ga", "Ga", "Sb", "Ga", "Ga", "Sb", "Sb", "Ga", "Ga", "Ga", "Ga", "Sb", "Sb", "Sb", "Sb", "Lu", "Sb", "Ga", "Lu", "Ga", "Lu", "Sb", "Sb", "Lu", "Lu", "Lu", "Lu", "Lu", "Lu", "Sb", "Lu", "Ga", "Ga", "Sb", "Ga", "Ga", "Lu", "Lu", "Lu", "Lu", "Lu", "Lu", "Lu", "Lu", "Lu", "Lu", "Lu", "Lu", "Lu", "Lu", "Lu", "Lu", "Lu", "Lu", "Lu", "Lu"], "cartesian_positions_angstrom": [[-0.558, 7.046, -18.741], [-5.141, 9.952, -18.439], [-2.731, 3.586, -18.52], [-7.157, 6.946, -18.204], [-0.782, 2.03, -16.838], [-4.873, 4.763, -16.888], [-4.377, 11.625, -16.279], [-2.262, 8.757, -16.09], [1.266, 3.395, -16.247], [-5.109, 8.005, -16.191], [1.556, 6.197, -16.222], [-1.503, 5.723, -16.158], [-2.788, 3.227, -14.915], [-7.138, 5.013, -14.373], [0.314, 1.452, -14.17], [-5.44, 10.122, -14.028], [-4.404, 6.292, -13.981], [-0.986, 9.28, -13.633], [1.864, 6.568, -13.266], [-0.866, 5.512, -13.111], [-3.501, 4.295, -12.242], [-1.507, 2.765, -12.19], [-6.264, 7.912, -11.994], [-6.54, 4.977, -11.715], [-2.371, 7.816, -11.908], [0.582, 7.73, -10.66], [-0.032, 1.7, -10.077], [-0.125, 4.769, -9.964], [2.227, 3.43, -9.834], [-4.299, 10.929, -9.632], [-4.301, 4.414, -9.657], [-2.274, 9.132, -9.526], [-2.193, 1.677, -7.766], [-6.5, 7.781, -7.661], [0.088, 6.068, -7.636], [-4.402, 6.118, -7.6], [-0.054, 0.113, -7.41], [-2.168, 7.546, -7.484], [-4.336, 4.599, -5.42], [-4.336, 10.731, -5.42], [0.0, 4.599, -5.42], [-2.168, 9.198, -5.42], [-6.504, 9.198, -5.42], [-2.168, 3.066, -5.42], [-2.168, 7.665, -3.252], [-6.504, 7.665, -3.252], [-2.168, 1.533, -3.252], [-4.336, 6.132, -3.252], [-4.336, 12.264, -3.252], [0.0, 6.132, -3.252], [-4.336, 4.599, -1.084], [-4.336, 10.731, -1.084], [0.0, 4.599, -1.084], [-2.168, 9.198, -1.084], [-6.504, 9.198, -1.084], [-2.168, 3.066, -1.084], [-2.168, 7.665, 1.084], [-6.504, 7.665, 1.084], [-2.168, 1.533, 1.084], [-4.336, 6.132, 1.084], [4.336, 6.132, 1.084], [0.0, 6.132, 1.084], [-4.336, 4.599, 3.252], [-4.336, 10.731, 3.252], [0.0, 4.599, 3.252], [-2.168, 9.198, 3.252], [-6.504, 9.198, 3.252], [-2.168, 3.066, 3.252], [-2.168, 7.665, 5.42], [-6.504, 7.665, 5.42], [-2.168, 1.533, 5.42], [-4.336, 6.132, 5.42], [4.336, 6.132, 5.42], [0.0, 6.132, 5.42], [0.057, 4.574, 7.534], [-2.151, 9.264, 7.523], [-2.134, 3.1, 7.545], [-4.321, 10.762, 7.606], [-4.297, 4.616, 7.608], [-6.449, 9.143, 7.656], [-0.0, 6.224, 9.578], [-4.32, 6.234, 9.725], [-8.397, 6.108, 9.824], [-2.099, 1.62, 9.776], [-2.153, 7.869, 9.787], [-6.398, 7.848, 9.979], [0.001, 4.186, 11.442], [2.42, 5.744, 11.838], [-4.38, 4.905, 12.122], [-3.292, 11.501, 12.221], [-1.893, 6.412, 12.232], [0.282, 1.652, 12.775], [-2.311, 2.928, 12.617], [-4.88, 9.754, 13.588], [0.364, 7.104, 13.933], [-5.748, 6.938, 13.92], [-1.848, 9.75, 14.37], [0.976, 3.925, 14.435], [3.74, 6.44, 14.959], [-1.748, 6.023, 16.015], [-4.591, 8.922, 16.498], [-0.831, 3.136, 16.563], [-3.605, 2.728, 16.462], [-4.691, 5.747, 16.441], [-7.105, 7.728, 16.528], [1.403, 5.901, 16.805], [-7.228, 5.163, 16.94], [-1.944, 8.549, 17.156], [-0.693, 0.743, 18.492], [1.381, 3.712, 18.719], [-3.103, 6.813, 18.993], [-5.071, 4.086, 18.996], [0.204, 7.019, 19.408], [-3.94, 9.973, 19.6], [-1.925, 3.732, 19.532], [-6.247, 6.962, 19.439], [2.46, 5.424, 21.568], [-1.846, 8.481, 21.77], [0.245, 2.239, 21.595], [-4.091, 5.392, 21.796], [-0.791, 5.358, 22.32], [-5.14, 8.533, 22.356], [-2.971, 2.257, 22.569], [-7.34, 5.369, 22.466], [1.24, 3.871, 24.422], [-2.855, 6.861, 24.459], [-0.7, 0.777, 24.813], [-5.142, 3.914, 24.715]]}}, {"contact_face": "(0001)", "contact_strains_percent": [0.6, -1.4], "area_angstrom2": 106.4, "formula": "Ga56Lu74Sb56", "electron_barrier_eV": 0.15, "hole_barrier_eV": 0.39, "interface_energy_J_per_m2": -1.97, "rough_electron_barriers_at_the_semiconductors_upper_and_lower_faces_from_the_field_in_its_middle_eV": [0.27, 0.03], "depth_of_the_deepest_atom_whose_bonding_differs_from_the_bulks_angstrom": 4.6, "k_mesh": [4, 2, 1], "largest_force_eV_per_angstrom": 0.083, "relaxation_settled": true, "thickest_mixed_layer_angstrom": 6.6, "contact_atoms": 74, "contact_atoms_over_3.6_angstrom_from_the_semiconductors": 30, "structure_from_the_learned_potential": {"lattice_angstrom": [[0.0, 6.132, 0.0], [-17.344, 0.0, 0.0], [7.411, 2.886, 48.567]], "species": ["Lu", "Lu", "Lu", "Lu", "Lu", "Lu", "Lu", "Lu", "Lu", "Lu", "Ga", "Ga", "Ga", "Ga", "Sb", "Sb", "Lu", "Lu", "Lu", "Lu", "Lu", "Sb", "Lu", "Sb", "Ga", "Lu", "Lu", "Sb", "Ga", "Ga", "Sb", "Lu", "Lu", "Lu", "Sb", "Sb", "Ga", "Sb", "Ga", "Lu", "Sb", "Ga", "Ga", "Sb", "Sb", "Ga", "Ga", "Sb", "Sb", "Sb", "Sb", "Ga", "Ga", "Ga", "Sb", "Sb", "Sb", "Sb", "Ga", "Ga", "Ga", "Ga", "Sb", "Sb", "Sb", "Sb", "Ga", "Ga", "Ga", "Ga", "Sb", "Sb", "Sb", "Sb", "Ga", "Ga", "Ga", "Ga", "Sb", "Sb", "Sb", "Sb", "Ga", "Ga", "Ga", "Ga", "Sb", "Sb", "Sb", "Sb", "Ga", "Ga", "Ga", "Ga", "Sb", "Sb", "Sb", "Sb", "Ga", "Ga", "Ga", "Ga", "Sb", "Sb", "Ga", "Sb", "Ga", "Ga", "Ga", "Sb", "Ga", "Ga", "Ga", "Sb", "Sb", "Sb", "Sb", "Ga", "Lu", "Sb", "Sb", "Lu", "Lu", "Sb", "Ga", "Ga", "Sb", "Ga", "Lu", "Ga", "Lu", "Lu", "Lu", "Lu", "Ga", "Ga", "Lu", "Lu", "Lu", "Lu", "Sb", "Sb", "Sb", "Ga", "Ga", "Sb", "Lu", "Lu", "Lu", "Lu", "Lu", "Lu", "Lu", "Lu", "Lu", "Lu", "Lu", "Lu", "Lu", "Lu", "Lu", "Lu", "Lu", "Lu", "Lu", "Lu", "Lu", "Lu", "Lu", "Lu", "Lu", "Lu", "Lu", "Lu", "Lu", "Lu", "Lu", "Lu", "Lu", "Lu", "Lu", "Lu", "Lu", "Lu", "Lu", "Lu"], "cartesian_positions_angstrom": [[-16.773, 3.406, -19.297], [-6.035, 3.075, -19.109], [-13.242, 3.59, -19.083], [-1.321, 0.143, -19.104], [-9.698, 3.46, -18.97], [-2.703, 3.202, -18.993], [-11.575, 0.468, -18.896], [-8.13, 0.401, -18.846], [-4.699, 6.135, -18.931], [-15.229, 0.275, -18.306], [-0.288, 1.817, -17.114], [-15.208, 3.469, -16.971], [-13.117, 1.787, -16.88], [-3.92, 4.417, -16.716], [-9.88, 5.35, -16.564], [-6.299, 0.988, -16.404], [-7.044, 4.086, -16.339], [-3.214, 1.582, -16.063], [-1.055, 4.709, -16.025], [-10.513, 2.225, -15.772], [-12.78, 5.124, -15.755], [-15.646, 5.073, -14.692], [-14.528, 1.963, -14.426], [-0.678, 1.909, -14.45], [-5.5, 2.455, -14.176], [-4.745, 5.329, -14.017], [-8.432, 0.265, -13.81], [-8.231, 3.34, -13.736], [-11.635, 0.617, -13.46], [-2.039, 5.826, -13.397], [-11.897, 3.406, -13.34], [-3.246, 2.258, -12.453], [-0.029, 3.92, -12.396], [-13.987, 5.135, -12.235], [-5.979, 0.776, -11.86], [-15.386, 1.711, -11.591], [-0.804, 0.818, -11.395], [-9.983, 0.235, -11.226], [-8.46, 2.451, -11.212], [-12.389, 1.864, -10.582], [-4.272, 4.435, -10.323], [-6.356, 2.8, -9.979], [-1.983, 2.83, -9.897], [-0.162, 4.833, -9.58], [-12.78, 4.775, -9.604], [-15.16, 3.518, -9.544], [-4.283, 5.911, -7.797], [-10.834, 1.772, -7.765], [-6.413, 1.455, -7.67], [-2.221, 1.533, -7.596], [-15.135, 1.635, -7.6], [-12.894, 0.139, -7.433], [0.008, 0.17, -7.411], [-8.746, 0.273, -7.342], [-13.008, 4.599, -5.42], [-8.672, 4.599, -5.42], [-4.336, 4.599, -5.42], [0.0, 4.599, -5.42], [-10.84, 3.066, -5.42], [-6.504, 3.066, -5.42], [-2.168, 3.066, -5.42], [-15.176, 3.066, -5.42], [-10.84, 1.533, -3.252], [-6.504, 1.533, -3.252], [-2.168, 1.533, -3.252], [-15.176, 1.533, -3.252], [-8.672, 0.0, -3.252], [-4.336, 0.0, -3.252], [0.0, 0.0, -3.252], [-13.008, 0.0, -3.252], [-8.672, 4.599, -1.084], [-4.336, 4.599, -1.084], [0.0, 4.599, -1.084], [-13.008, 4.599, -1.084], [-6.504, 3.066, -1.084], [-2.168, 3.066, -1.084], [-15.176, 3.066, -1.084], [-10.84, 3.066, -1.084], [-6.504, 1.533, 1.084], [-2.168, 1.533, 1.084], [-15.176, 1.533, 1.084], [-10.84, 1.533, 1.084], [-4.336, 0.0, 1.084], [0.0, 0.0, 1.084], [-13.008, 0.0, 1.084], [-8.672, 0.0, 1.084], [-4.336, 4.599, 3.252], [0.0, 4.599, 3.252], [-13.008, 4.599, 3.252], [-8.672, 4.599, 3.252], [-2.168, 3.066, 3.252], [-15.176, 3.066, 3.252], [-10.84, 3.066, 3.252], [-6.504, 3.066, 3.252], [-2.168, 1.533, 5.42], [-15.176, 1.533, 5.42], [-10.84, 1.533, 5.42], [-6.504, 1.533, 5.42], [0.0, 0.0, 5.42], [-13.008, 0.0, 5.42], [-8.672, 0.0, 5.42], [-4.336, 0.0, 5.42], [-8.697, 4.512, 7.512], [-0.043, 4.57, 7.534], [-15.183, 3.111, 7.534], [-13.0, 4.595, 7.548], [-6.472, 3.03, 7.621], [-2.26, 2.971, 7.619], [-10.872, 3.005, 7.684], [-4.336, 4.653, 7.736], [-8.786, 6.097, 9.559], [-13.058, 0.092, 9.598], [-16.998, 6.15, 9.661], [-15.042, 1.816, 9.777], [-6.591, 1.501, 9.792], [-10.906, 1.585, 9.999], [-2.172, 1.555, 9.978], [-4.453, 6.113, 10.152], [-1.907, 4.592, 10.203], [-9.333, 4.568, 11.669], [-13.779, 5.074, 11.854], [-8.413, 1.642, 12.136], [-16.46, 0.889, 12.307], [-17.346, 3.89, 12.389], [-3.452, 5.379, 12.454], [-11.416, 2.107, 12.974], [-5.682, 3.12, 13.001], [-5.669, 0.39, 13.104], [-2.799, 2.291, 13.134], [-13.804, 0.982, 13.571], [-11.368, 5.076, 13.777], [-7.818, 4.861, 14.144], [-14.936, 3.74, 14.189], [-1.131, 5.595, 14.615], [-9.524, 0.934, 14.74], [-0.317, 2.366, 14.759], [-4.327, 4.83, 15.138], [-6.747, 1.713, 15.671], [-12.234, 1.832, 15.777], [-15.507, 0.76, 15.971], [-3.682, 1.439, 16.147], [-9.525, 3.224, 16.192], [-12.972, 4.846, 16.329], [-2.07, 3.653, 16.401], [-16.696, 4.149, 16.516], [-6.611, 4.731, 16.828], [-9.415, 0.133, 17.702], [-14.605, 3.104, 18.392], [-2.292, 5.973, 18.398], [-4.269, 3.24, 18.548], [-11.241, 3.311, 18.683], [-0.627, 2.861, 18.831], [-12.906, 0.266, 18.807], [-7.836, 3.056, 18.896], [-5.802, 0.314, 18.917], [-16.324, 5.981, 18.93], [-14.589, 1.171, 21.419], [-12.911, 4.182, 21.362], [-0.701, 0.985, 21.458], [-16.295, 4.084, 21.472], [-4.028, 1.176, 21.422], [-2.435, 4.195, 21.367], [-7.584, 1.134, 21.524], [-5.865, 4.186, 21.467], [-10.935, 1.195, 21.24], [-9.409, 4.341, 21.365], [-14.551, 3.115, 24.123], [-12.774, 0.067, 24.006], [-0.712, 3.095, 24.137], [-16.27, 0.036, 24.131], [-4.165, 3.172, 24.187], [-2.386, 0.055, 24.174], [-7.628, 3.206, 24.126], [-5.832, 0.112, 24.168], [-11.082, 3.146, 24.056], [-9.324, 0.092, 24.132], [-14.486, 1.08, 26.773], [-12.874, 4.187, 26.8], [-0.583, 1.139, 26.923], [-16.308, 4.129, 26.832], [-4.058, 1.195, 26.871], [-2.423, 4.244, 26.91], [-7.586, 1.254, 26.802], [-5.99, 4.248, 26.97], [-11.135, 1.112, 26.704], [-9.388, 4.127, 26.858]]}, "structure_relaxed_in_r2scan": {"lattice_angstrom": [[0.0, 6.132, 0.0], [-17.344, 0.0, 0.0], [7.4, 2.818, 48.644]], "species": ["Lu", "Lu", "Lu", "Lu", "Lu", "Lu", "Lu", "Lu", "Lu", "Lu", "Ga", "Ga", "Ga", "Ga", "Sb", "Sb", "Lu", "Lu", "Lu", "Lu", "Lu", "Sb", "Lu", "Sb", "Ga", "Lu", "Lu", "Sb", "Ga", "Ga", "Sb", "Lu", "Lu", "Lu", "Sb", "Sb", "Ga", "Sb", "Ga", "Lu", "Sb", "Ga", "Ga", "Sb", "Sb", "Ga", "Ga", "Sb", "Sb", "Sb", "Sb", "Ga", "Ga", "Ga", "Sb", "Sb", "Sb", "Sb", "Ga", "Ga", "Ga", "Ga", "Sb", "Sb", "Sb", "Sb", "Ga", "Ga", "Ga", "Ga", "Sb", "Sb", "Sb", "Sb", "Ga", "Ga", "Ga", "Ga", "Sb", "Sb", "Sb", "Sb", "Ga", "Ga", "Ga", "Ga", "Sb", "Sb", "Sb", "Sb", "Ga", "Ga", "Ga", "Ga", "Sb", "Sb", "Sb", "Sb", "Ga", "Ga", "Ga", "Ga", "Sb", "Sb", "Ga", "Sb", "Ga", "Ga", "Ga", "Sb", "Ga", "Ga", "Ga", "Sb", "Sb", "Sb", "Sb", "Ga", "Lu", "Sb", "Sb", "Lu", "Lu", "Sb", "Ga", "Ga", "Sb", "Ga", "Lu", "Ga", "Lu", "Lu", "Lu", "Lu", "Ga", "Ga", "Lu", "Lu", "Lu", "Lu", "Sb", "Sb", "Sb", "Ga", "Ga", "Sb", "Lu", "Lu", "Lu", "Lu", "Lu", "Lu", "Lu", "Lu", "Lu", "Lu", "Lu", "Lu", "Lu", "Lu", "Lu", "Lu", "Lu", "Lu", "Lu", "Lu", "Lu", "Lu", "Lu", "Lu", "Lu", "Lu", "Lu", "Lu", "Lu", "Lu", "Lu", "Lu", "Lu", "Lu", "Lu", "Lu", "Lu", "Lu", "Lu", "Lu"], "cartesian_positions_angstrom": [[-16.807, 3.388, -19.291], [-6.002, 3.078, -19.139], [-13.237, 3.611, -19.111], [-1.339, 0.22, -19.164], [-9.719, 3.503, -18.991], [-2.702, 3.286, -18.928], [-11.598, 0.477, -18.888], [-8.129, 0.507, -18.769], [-4.732, 6.143, -18.993], [-15.216, 0.237, -18.363], [-0.262, 1.748, -17.114], [-15.204, 3.474, -16.984], [-13.17, 1.812, -16.9], [-4.026, 4.377, -16.675], [-9.913, 5.371, -16.574], [-6.234, 0.832, -16.379], [-7.177, 3.999, -16.332], [-3.203, 1.521, -16.092], [-1.013, 4.701, -16.094], [-10.569, 2.198, -15.767], [-12.796, 5.127, -15.765], [-15.642, 5.099, -14.691], [-14.443, 2.002, -14.378], [-0.736, 1.935, -14.44], [-5.506, 2.502, -14.211], [-4.821, 5.303, -13.961], [-8.37, 0.312, -13.852], [-8.241, 3.369, -13.694], [-11.666, 0.607, -13.417], [-2.088, 5.813, -13.464], [-11.828, 3.491, -13.308], [-3.278, 2.244, -12.448], [-0.068, 3.922, -12.449], [-14.02, 5.166, -12.205], [-5.964, 0.854, -11.846], [-15.358, 1.772, -11.557], [-0.812, 0.813, -11.445], [-9.939, 0.217, -11.248], [-8.461, 2.446, -11.202], [-12.325, 1.894, -10.642], [-4.278, 4.465, -10.331], [-6.404, 2.888, -9.937], [-1.926, 2.853, -9.945], [-0.058, 4.822, -9.616], [-12.763, 4.764, -9.592], [-15.102, 3.467, -9.455], [-4.264, 5.894, -7.819], [-10.841, 1.789, -7.779], [-6.383, 1.466, -7.664], [-2.219, 1.557, -7.634], [-15.132, 1.589, -7.559], [-12.881, 0.132, -7.432], [-0.018, 0.159, -7.43], [-8.728, 0.326, -7.301], [-13.008, 4.599, -5.42], [-8.672, 4.599, -5.42], [-4.336, 4.599, -5.42], [0.0, 4.599, -5.42], [-10.84, 3.066, -5.42], [-6.504, 3.066, -5.42], [-2.168, 3.066, -5.42], [-15.176, 3.066, -5.42], [-10.84, 1.533, -3.252], [-6.504, 1.533, -3.252], [-2.168, 1.533, -3.252], [-15.176, 1.533, -3.252], [-8.672, 0.0, -3.252], [-4.336, 0.0, -3.252], [0.0, 0.0, -3.252], [-13.008, 0.0, -3.252], [-8.672, 4.599, -1.084], [-4.336, 4.599, -1.084], [0.0, 4.599, -1.084], [-13.008, 4.599, -1.084], [-6.504, 3.066, -1.084], [-2.168, 3.066, -1.084], [-15.176, 3.066, -1.084], [-10.84, 3.066, -1.084], [-6.504, 1.533, 1.084], [-2.168, 1.533, 1.084], [-15.176, 1.533, 1.084], [-10.84, 1.533, 1.084], [-4.336, 0.0, 1.084], [0.0, 0.0, 1.084], [-13.008, 0.0, 1.084], [-8.672, 0.0, 1.084], [-4.336, 4.599, 3.252], [0.0, 4.599, 3.252], [-13.008, 4.599, 3.252], [-8.672, 4.599, 3.252], [-2.168, 3.066, 3.252], [-15.176, 3.066, 3.252], [-10.84, 3.066, 3.252], [-6.504, 3.066, 3.252], [-2.168, 1.533, 5.42], [-15.176, 1.533, 5.42], [-10.84, 1.533, 5.42], [-6.504, 1.533, 5.42], [0.0, 0.0, 5.42], [-13.008, 0.0, 5.42], [-8.672, 0.0, 5.42], [-4.336, 0.0, 5.42], [-8.695, 4.496, 7.5], [-0.028, 4.603, 7.519], [-15.178, 3.132, 7.521], [-12.99, 4.616, 7.557], [-6.477, 3.006, 7.646], [-2.229, 2.976, 7.611], [-10.871, 3.004, 7.677], [-4.331, 4.636, 7.712], [-8.792, 6.047, 9.575], [-13.029, 0.15, 9.607], [-16.923, 6.148, 9.648], [-15.028, 1.872, 9.777], [-6.565, 1.43, 9.797], [-10.853, 1.614, 9.995], [-2.107, 1.56, 9.928], [-4.392, 6.084, 10.111], [-1.817, 4.58, 10.215], [-9.325, 4.551, 11.704], [-13.751, 5.112, 11.853], [-8.368, 1.645, 12.143], [-16.429, 0.884, 12.301], [-17.335, 3.883, 12.431], [-3.344, 5.491, 12.428], [-11.398, 2.09, 13.048], [-5.667, 3.148, 12.956], [-5.693, 0.407, 13.021], [-2.783, 2.348, 13.062], [-13.77, 0.988, 13.602], [-11.364, 5.056, 13.84], [-7.74, 4.888, 14.154], [-14.92, 3.755, 14.145], [-1.151, 5.649, 14.585], [-9.467, 0.908, 14.795], [-0.299, 2.391, 14.79], [-4.336, 4.893, 15.027], [-6.645, 1.705, 15.664], [-12.192, 1.784, 15.824], [-15.495, 0.762, 16.012], [-3.495, 1.426, 16.094], [-9.515, 3.278, 16.139], [-13.027, 4.772, 16.336], [-2.121, 3.76, 16.388], [-16.689, 4.172, 16.491], [-6.484, 4.618, 16.847], [-9.32, 0.184, 17.762], [-14.619, 3.066, 18.426], [-2.387, 5.908, 18.468], [-4.305, 3.112, 18.532], [-11.273, 3.329, 18.651], [-0.662, 2.762, 18.699], [-12.944, 0.251, 18.806], [-7.842, 3.051, 18.93], [-5.974, 0.244, 19.015], [-16.348, 5.924, 18.992], [-14.606, 1.156, 21.47], [-12.933, 4.136, 21.368], [-0.741, 1.0, 21.504], [-16.334, 4.047, 21.528], [-4.114, 1.142, 21.476], [-2.431, 4.158, 21.4], [-7.656, 1.132, 21.606], [-5.886, 4.153, 21.517], [-10.987, 1.21, 21.262], [-9.426, 4.358, 21.409], [-14.565, 3.106, 24.181], [-12.787, 0.051, 23.979], [-0.725, 3.07, 24.178], [-16.29, 0.03, 24.161], [-4.164, 3.142, 24.211], [-2.407, 0.013, 24.226], [-7.641, 3.198, 24.127], [-5.864, 0.077, 24.175], [-11.1, 3.12, 24.103], [-9.363, 0.067, 24.22], [-14.494, 1.088, 26.782], [-12.88, 4.223, 26.826], [-0.593, 1.132, 26.967], [-16.336, 4.118, 26.868], [-4.084, 1.167, 26.885], [-2.43, 4.213, 26.98], [-7.6, 1.222, 26.821], [-5.942, 4.25, 26.928], [-11.162, 1.084, 26.749], [-9.369, 4.109, 26.883]]}}, {"contact_face": "(10-11)", "contact_strains_percent": [-1.4, -2.1], "area_angstrom2": 106.4, "formula": "Ga48Lu58Sb46", "electron_barrier_eV": 0.08, "hole_barrier_eV": 0.46, "interface_energy_J_per_m2": -1.83, "rough_electron_barriers_at_the_semiconductors_upper_and_lower_faces_from_the_field_in_its_middle_eV": [0.14, 0.02], "depth_of_the_deepest_atom_whose_bonding_differs_from_the_bulks_angstrom": 4.5, "k_mesh": [4, 4, 1], "largest_force_eV_per_angstrom": 0.05, "relaxation_settled": true, "thickest_mixed_layer_angstrom": 6.5, "contact_atoms": 58, "contact_atoms_over_3.6_angstrom_from_the_semiconductors": 15, "structure_from_the_learned_potential": {"lattice_angstrom": [[8.672, 6.132, 0.0], [-8.672, 6.132, 0.0], [-3.688, -0.024, 38.639]], "species": ["Ga", "Ga", "Lu", "Lu", "Lu", "Lu", "Lu", "Lu", "Ga", "Lu", "Lu", "Ga", "Ga", "Sb", "Sb", "Ga", "Ga", "Lu", "Lu", "Ga", "Lu", "Sb", "Lu", "Lu", "Sb", "Lu", "Sb", "Sb", "Lu", "Lu", "Sb", "Sb", "Ga", "Sb", "Ga", "Sb", "Ga", "Ga", "Sb", "Sb", "Sb", "Sb", "Ga", "Ga", "Ga", "Ga", "Sb", "Sb", "Sb", "Sb", "Ga", "Ga", "Ga", "Ga", "Sb", "Sb", "Sb", "Sb", "Ga", "Ga", "Ga", "Ga", "Sb", "Sb", "Sb", "Sb", "Ga", "Ga", "Ga", "Ga", "Sb", "Sb", "Sb", "Sb", "Ga", "Ga", "Ga", "Ga", "Sb", "Sb", "Sb", "Sb", "Ga", "Ga", "Ga", "Ga", "Ga", "Sb", "Ga", "Sb", "Ga", "Sb", "Sb", "Ga", "Sb", "Ga", "Ga", "Sb", "Lu", "Sb", "Ga", "Lu", "Lu", "Ga", "Sb", "Lu", "Sb", "Lu", "Lu", "Sb", "Lu", "Lu", "Ga", "Lu", "Lu", "Ga", "Ga", "Lu", "Lu", "Sb", "Sb", "Ga", "Lu", "Lu", "Lu", "Lu", "Lu", "Lu", "Lu", "Lu", "Lu", "Lu", "Lu", "Lu", "Lu", "Lu", "Lu", "Lu", "Lu", "Lu", "Lu", "Lu", "Lu", "Lu", "Lu", "Lu", "Lu", "Lu", "Lu", "Lu", "Lu", "Lu"], "cartesian_positions_angstrom": [[-5.557, 6.877, -14.859], [3.328, 4.679, -14.745], [-2.157, 7.195, -14.782], [1.376, 6.889, -14.634], [4.737, 7.355, -14.422], [-0.209, 0.913, -14.396], [1.809, 10.403, -14.271], [-2.123, 10.474, -14.265], [-4.305, 8.773, -13.507], [0.67, 3.906, -13.377], [-3.856, 4.814, -13.205], [-0.174, 8.794, -12.984], [2.744, 8.002, -12.429], [-1.048, 6.162, -12.295], [-1.941, 2.702, -12.322], [6.241, 6.196, -12.252], [0.05, 11.431, -12.175], [-6.137, 7.211, -11.961], [3.553, 5.104, -11.958], [2.392, 10.255, -11.34], [-2.444, 8.649, -11.029], [1.476, 3.642, -10.411], [0.942, 7.284, -10.318], [4.497, 8.253, -10.204], [-4.286, 5.508, -10.114], [-0.401, 1.083, -10.069], [0.183, 10.189, -9.734], [5.574, 5.352, -9.738], [-1.448, 4.533, -9.799], [3.807, 3.416, -8.359], [-2.253, 7.848, -7.837], [-2.15, 2.13, -7.833], [0.072, 5.962, -7.786], [2.297, 7.719, -7.684], [-0.207, 12.058, -7.628], [-6.667, 7.46, -7.494], [-4.325, 6.222, -7.493], [4.553, 6.396, -7.431], [-4.336, 4.599, -5.42], [0.0, 10.731, -5.42], [0.0, 4.599, -5.42], [4.336, 4.599, -5.42], [-2.168, 9.198, -5.42], [2.168, 3.066, -5.42], [2.168, 9.198, -5.42], [-2.168, 3.066, -5.42], [-2.168, 7.665, -3.252], [2.168, 1.533, -3.252], [2.168, 7.665, -3.252], [-2.168, 1.533, -3.252], [0.0, 0.0, -3.252], [4.336, 6.132, -3.252], [-4.336, 6.132, -3.252], [0.0, 6.132, -3.252], [0.0, 10.731, -1.084], [4.336, 4.599, -1.084], [-4.336, 4.599, -1.084], [0.0, 4.599, -1.084], [2.168, 3.066, -1.084], [-2.168, 3.066, -1.084], [-2.168, 9.198, -1.084], [2.168, 9.198, -1.084], [2.168, 1.533, 1.084], [-2.168, 1.533, 1.084], [-2.168, 7.665, 1.084], [2.168, 7.665, 1.084], [4.336, 6.132, 1.084], [0.0, 6.132, 1.084], [-8.672, 6.132, 1.084], [-4.336, 6.132, 1.084], [4.336, 4.599, 3.252], [0.0, 4.599, 3.252], [0.0, 10.731, 3.252], [-4.336, 4.599, 3.252], [-2.168, 3.066, 3.252], [2.168, 9.198, 3.252], [2.168, 3.066, 3.252], [-2.168, 9.198, 3.252], [-2.168, 1.533, 5.42], [2.168, 7.665, 5.42], [2.168, 1.533, 5.42], [-2.168, 7.665, 5.42], [0.0, 6.132, 5.42], [-4.336, 6.132, 5.42], [4.336, 6.132, 5.42], [0.0, 0.0, 5.42], [-2.146, 3.257, 7.385], [-4.513, 4.463, 7.488], [2.142, 3.118, 7.503], [4.338, 4.612, 7.606], [-2.062, 9.182, 7.583], [0.091, 4.772, 7.638], [0.16, 10.677, 7.712], [2.116, 8.607, 8.132], [6.617, 7.359, 9.096], [3.92, 6.663, 9.299], [-4.264, 6.171, 9.459], [-2.02, 7.507, 9.809], [-6.817, 5.162, 10.146], [1.667, 2.144, 9.911], [0.545, 6.155, 9.981], [-1.664, 10.614, 10.262], [-1.471, 4.022, 10.328], [-0.261, 0.808, 11.234], [4.288, 4.75, 11.488], [2.4, 7.731, 11.448], [-4.301, 4.19, 11.507], [-4.636, 7.822, 11.766], [5.557, 7.492, 11.84], [0.466, 9.72, 12.46], [1.421, 4.107, 12.214], [-0.772, 7.063, 12.541], [-0.764, 2.586, 12.971], [-2.524, 4.535, 13.952], [-5.82, 5.224, 14.0], [3.708, 8.421, 14.006], [1.584, 1.658, 13.864], [-0.65, 11.94, 14.005], [4.456, 5.568, 14.317], [-3.218, 7.441, 14.318], [1.288, 5.936, 14.511], [6.159, 7.872, 14.605], [1.234, 9.076, 15.797], [-0.32, 3.071, 15.988], [3.066, 3.008, 16.065], [-2.175, 9.443, 16.236], [-4.093, 3.137, 16.548], [-0.744, 6.412, 16.645], [-7.452, 6.303, 16.732], [-4.088, 6.314, 16.96], [2.925, 6.422, 16.996], [6.382, 6.451, 17.013], [-2.2, 4.397, 18.877], [-5.836, 4.387, 19.039], [1.192, 4.433, 18.829], [4.623, 4.408, 18.89], [-0.519, 10.549, 18.843], [-2.307, 7.799, 19.278], [-5.82, 7.744, 19.357], [1.132, 7.788, 19.202], [4.647, 7.849, 19.592], [-0.503, 1.639, 19.314], [-0.521, 5.833, 21.341], [-4.001, 5.813, 21.333], [2.885, 5.963, 21.501], [6.414, 5.798, 21.439], [-7.608, 5.742, 21.555], [-0.456, 9.029, 21.796], [-3.96, 9.114, 21.935], [3.065, 9.354, 22.46], [-2.173, 2.972, 22.144], [1.11, 2.97, 21.944]]}, "structure_relaxed_in_r2scan": {"lattice_angstrom": [[8.672, 6.132, 0.0], [-8.672, 6.132, 0.0], [-3.749, 0.151, 38.887]], "species": ["Ga", "Ga", "Lu", "Lu", "Lu", "Lu", "Lu", "Lu", "Ga", "Lu", "Lu", "Ga", "Ga", "Sb", "Sb", "Ga", "Ga", "Lu", "Lu", "Ga", "Lu", "Sb", "Lu", "Lu", "Sb", "Lu", "Sb", "Sb", "Lu", "Lu", "Sb", "Sb", "Ga", "Sb", "Ga", "Sb", "Ga", "Ga", "Sb", "Sb", "Sb", "Sb", "Ga", "Ga", "Ga", "Ga", "Sb", "Sb", "Sb", "Sb", "Ga", "Ga", "Ga", "Ga", "Sb", "Sb", "Sb", "Sb", "Ga", "Ga", "Ga", "Ga", "Sb", "Sb", "Sb", "Sb", "Ga", "Ga", "Ga", "Ga", "Sb", "Sb", "Sb", "Sb", "Ga", "Ga", "Ga", "Ga", "Sb", "Sb", "Sb", "Sb", "Ga", "Ga", "Ga", "Ga", "Ga", "Sb", "Ga", "Sb", "Ga", "Sb", "Sb", "Ga", "Sb", "Ga", "Ga", "Sb", "Lu", "Sb", "Ga", "Lu", "Lu", "Ga", "Sb", "Lu", "Sb", "Lu", "Lu", "Sb", "Lu", "Lu", "Ga", "Lu", "Lu", "Ga", "Ga", "Lu", "Lu", "Sb", "Sb", "Ga", "Lu", "Lu", "Lu", "Lu", "Lu", "Lu", "Lu", "Lu", "Lu", "Lu", "Lu", "Lu", "Lu", "Lu", "Lu", "Lu", "Lu", "Lu", "Lu", "Lu", "Lu", "Lu", "Lu", "Lu", "Lu", "Lu", "Lu", "Lu", "Lu", "Lu"], "cartesian_positions_angstrom": [[-5.485, 6.829, -14.911], [3.342, 4.681, -14.761], [-2.156, 7.236, -14.794], [1.344, 6.898, -14.66], [4.699, 7.34, -14.42], [-0.278, 0.877, -14.384], [1.86, 10.336, -14.285], [-2.124, 10.463, -14.298], [-4.363, 8.782, -13.512], [0.721, 3.846, -13.348], [-3.811, 4.803, -13.237], [-0.189, 8.786, -12.957], [2.724, 7.926, -12.408], [-1.022, 6.132, -12.324], [-1.944, 2.649, -12.318], [6.185, 6.118, -12.279], [0.041, 11.391, -12.208], [-6.149, 7.089, -12.0], [3.548, 5.048, -11.883], [2.484, 10.212, -11.387], [-2.465, 8.639, -11.074], [1.487, 3.537, -10.377], [0.895, 7.302, -10.297], [4.473, 8.188, -10.178], [-4.25, 5.51, -10.106], [-0.415, 1.052, -10.087], [0.292, 10.233, -9.744], [5.63, 5.316, -9.727], [-1.427, 4.466, -9.841], [3.884, 3.316, -8.377], [-2.199, 7.831, -7.795], [-2.215, 2.252, -7.883], [0.049, 5.942, -7.78], [2.236, 7.717, -7.661], [-0.301, 12.104, -7.605], [-6.672, 7.458, -7.444], [-4.318, 6.22, -7.494], [4.53, 6.42, -7.457], [-4.336, 4.599, -5.42], [0.0, 10.731, -5.42], [0.0, 4.599, -5.42], [4.336, 4.599, -5.42], [-2.168, 9.198, -5.42], [2.168, 3.066, -5.42], [2.168, 9.198, -5.42], [-2.168, 3.066, -5.42], [-2.168, 7.665, -3.252], [2.168, 1.533, -3.252], [2.168, 7.665, -3.252], [-2.168, 1.533, -3.252], [0.0, 0.0, -3.252], [4.336, 6.132, -3.252], [-4.336, 6.132, -3.252], [0.0, 6.132, -3.252], [0.0, 10.731, -1.084], [4.336, 4.599, -1.084], [-4.336, 4.599, -1.084], [0.0, 4.599, -1.084], [2.168, 3.066, -1.084], [-2.168, 3.066, -1.084], [-2.168, 9.198, -1.084], [2.168, 9.198, -1.084], [2.168, 1.533, 1.084], [-2.168, 1.533, 1.084], [-2.168, 7.665, 1.084], [2.168, 7.665, 1.084], [4.336, 6.132, 1.084], [0.0, 6.132, 1.084], [-8.672, 6.132, 1.084], [-4.336, 6.132, 1.084], [4.336, 4.599, 3.252], [0.0, 4.599, 3.252], [0.0, 10.731, 3.252], [-4.336, 4.599, 3.252], [-2.168, 3.066, 3.252], [2.168, 9.198, 3.252], [2.168, 3.066, 3.252], [-2.168, 9.198, 3.252], [-2.168, 1.533, 5.42], [2.168, 7.665, 5.42], [2.168, 1.533, 5.42], [-2.168, 7.665, 5.42], [0.0, 6.132, 5.42], [-4.336, 6.132, 5.42], [4.336, 6.132, 5.42], [0.0, 0.0, 5.42], [-2.066, 3.229, 7.402], [-4.44, 4.449, 7.435], [2.151, 3.073, 7.535], [4.373, 4.531, 7.571], [-2.02, 9.127, 7.578], [0.147, 4.787, 7.661], [0.193, 10.668, 7.589], [2.166, 8.714, 8.048], [6.614, 7.31, 9.108], [3.946, 6.352, 9.445], [-4.154, 6.156, 9.392], [-1.906, 7.447, 9.843], [-6.788, 5.219, 10.007], [1.722, 2.107, 9.959], [0.55, 5.989, 10.088], [-1.557, 10.584, 10.159], [-1.474, 3.927, 10.37], [-0.275, 0.753, 11.24], [4.577, 4.543, 11.684], [2.347, 8.02, 11.047], [-4.312, 4.241, 11.486], [-4.539, 7.675, 11.764], [5.495, 7.425, 11.812], [0.5, 9.749, 12.421], [1.487, 4.067, 12.182], [-0.694, 7.038, 12.598], [-0.772, 2.522, 12.957], [-2.558, 4.51, 13.897], [-5.834, 5.225, 14.042], [3.617, 8.432, 13.892], [1.515, 1.648, 13.948], [-0.732, 11.858, 14.026], [4.275, 5.666, 14.356], [-3.198, 7.404, 14.387], [1.176, 5.69, 14.633], [6.092, 7.863, 14.585], [1.165, 8.99, 15.709], [-0.442, 2.964, 16.087], [2.997, 2.988, 16.147], [-2.223, 9.378, 16.339], [-4.192, 3.11, 16.512], [-0.788, 6.339, 16.752], [-7.506, 6.166, 16.783], [-4.114, 6.265, 17.042], [2.818, 6.37, 17.112], [6.296, 6.399, 17.023], [-2.318, 4.394, 19.07], [-5.822, 4.397, 19.222], [1.092, 4.483, 19.016], [4.577, 4.423, 19.037], [-0.631, 10.62, 19.029], [-2.362, 7.82, 19.361], [-5.88, 7.799, 19.377], [1.029, 7.849, 19.274], [4.641, 7.833, 19.631], [-0.553, 1.635, 19.407], [-0.587, 5.898, 21.54], [-4.093, 5.994, 21.521], [2.832, 6.08, 21.661], [6.371, 5.902, 21.632], [-7.608, 5.798, 21.746], [-0.586, 9.1, 21.942], [-4.041, 9.262, 22.091], [3.049, 9.402, 22.597], [-2.233, 3.039, 22.347], [1.102, 3.086, 22.111]]}}], "notes_on_the_results": {"notes": ["the relaxation of cell 1 stopped before it had settled, so those values aren't a fully relaxed interface's", "at electron barriers under 0.20 eV the Fermi level is inside r²SCAN's own conduction band, whose electrons may hold the barrier up", "in all of its cells the two crystals have mixed, so the interface isn't abrupt: the barrier there is that of the mixed layer found, and not of the contact's own crystal and face, and the interface energy includes the heat of that reaction, as far as this thin cell and short search let it go", "the calculated gap is 0.2 to 0.4 eV narrower than the measured one"]}, "run_times": ["structure search with the learned potential PET-MAD, 3 runs (128 to 186 atoms): 613 to 1,341 s each on 16 vCPUs (AMD EPYC).", "r²SCAN relaxation in our DFT code, 2 runs (128 to 152 atoms): 4,769 to 4,850 s each on 16 vCPUs (Intel Xeon).", "r²SCAN single point in our DFT code, 3 runs (128 to 186 atoms): 522 to 590 s each on 60 vCPUs (AMD EPYC).", "r²SCAN relaxation in our DFT code (186 atoms): 1,375 s on 60 vCPUs (AMD EPYC)."]}